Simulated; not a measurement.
{"formula": "WAlSi", "space_group": "I4mm", "property": "optical response and colour of a metal", "method": {"name": "r²SCAN", "program": "dft", "known_error": "In our tests on 21 metals, its reflectance near 633 nm missed the measured one by 4 percentage points in the median, but by 19 to 28 in copper, TiN and AuAl₂, and in an earlier test by 38 in VN."}, "notes": ["The spectrum is that of independent particles, without local fields or spin–orbit coupling. The free electrons' damping isn't calculated, but taken as 0.1 eV. The transitions between bands are smeared by 0.1 eV, and their lifetimes, which would smooth peaks and dips, are left out.", "A reflectance is a flat surface's at normal incidence, and the colour is that of its mirror reflection in daylight. They and ε are means over polarisations. The film is free-standing and has that mean ε, and the sunlight is AM1.5G. The sphere is far smaller than the wavelength, and a value for a range is a mean over photon energy. The dip is the lowest clear local minimum from 390 to 750 nm, and its place is only rough.", "The lowest plasmon is taken as the first energy at which ε₁ rises through zero with an ε₂ under 2, or under 5 if that zero is sharp. The strongest peak of energy loss can lie far higher. Over 8 eV ε₁ often grazes zero, so the plasmon can be many eV wide, and another zero could have counted. Its energy hasn't been tested against measurement."], "values": {"unscreened_plasma_energy_of_free_electrons_eV": 3.84, "least_unscreened_plasma_energy_over_polarisations_eV": 3.04, "polarisation_of_plasmon_and_onset": "across c", "lowest_plasmon_eV": 20.87, "interband_onset_eV": 0.56, "reflectance_percent": {"450 nm": 37, "550 nm": 33, "633 nm": 38, "650 nm": 40}, "permittivity_at_633_nm": {"ε1": 6.9, "ε2": 10}, "dip_in_reflectance": {"wavelength_nm": 530, "reflectance_percent": 33}, "interband_ε2": {"0.5 eV": 0.5, "0.75 eV": 17, "1 eV": 35, "1.25 eV": 19, "1.5 eV": 13, "2 eV": 9.7, "3 eV": 11, "5 eV": 20}, "colour_CIELAB": {"L*": 65, "a*": 6, "b*": -4, "C*": 7}, "sunlight_absorbed_by_an_opaque_piece_percent": 55, "daylight_through_a_10_nm_film_percent": 44, "width_of_hyperbolic_range_eV": 0.02, "absorption_of_a_small_sphere_in_water_um2_per_um3": {"400 to 700 nm": 8.1, "700 to 1350 nm": 6.1}, "mean_interband_ε2_from_800_to_2500_nm": 19}, "structure": {"cell": {"a": 3.208, "c": 8.316}, "sites": [["W", "2a", 0, 0, 0], ["Al", "2a", 0, 0, 0.3234], ["Si", "2a", 0, 0, 0.6535]], "relaxed_in": "r²SCAN", "starting_structure": "a calculated one from the Alexandria database"}, "ground_state": {"method": "r²SCAN", "program": "dft", "energy_above_hull_meV_per_atom": 68, "magnetic_order": "none"}, "notes_on_the_results": {"notes": ["The free electrons' plasma energy is 3.84 eV (4.2 across c and 3.0 along c). The plasmon is given for light polarised across c, where the crystal conducts best. That polarisation's ε₁ first rises through zero at 0.63 eV, but with an ε₂ of 10 that is too damped to count as a plasmon. The lowest zero that is sharp, or has little loss, is the plasmon at 20.87 eV.", "Up to 8 eV, the mean ε₂ of the transitions between bands has local peaks of 35 at 1.0 eV and 24 at 5.8 eV. For light polarised across c, the ε₂ of the transitions between bands first reaches 1 at 0.56 eV. A clear window, in which it stays under 1 just above the plasmon, is looked for only where the plasmon lies under 5 eV.", "At 633 nm, depending on the polarisation, it reflects 37% across c and 42% along c, a contrast of 6 points by the unrounded values.", "Between 0.5 and 5 eV, a small sphere of it in water absorbs with its most prominent peak at 1.97 eV, where its cross-section for each volume is 12 μm² per μm³ and ε is 2.9 + 9.2i for the polarisation that absorbs most. By 5 eV that cross-section has risen further, to 23. The sphere's plasmon needs ε₁ near −3.5 and a small ε₂.", "From 1.08 eV to 1.41 eV, ε₁ is negative for one polarisation and positive for another, and that is the widest of several such stretches. But to count as hyperbolic it has to be larger in size than ε₂ in both, and no such range is 0.05 eV wide. Within that stretch it comes nearest at 1.24 eV, where ε is −4.9 + 24i across c and 5.5 + 13i along c.", "The remaining notes are on the crystal's structure and ground state.", "The crystal lies 68 meV per atom above another structure of this formula, one built by analogy with a form of MoAlGe, in space group P3_212."]}, "run_times": {"this_property": ["r²SCAN single point with independent-particle optics (3 atoms, 1,600 k-points, 800-point k-mesh for the optics, 30 bands, k·p interpolation between the k-points): 19 s on 4 vCPUs (Intel Xeon)."]}}